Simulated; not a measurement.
{"formula": "SrCoO3", "space_group": "Pm-3m", "property": "relaxed structure and formation energy", "method": {"name": "r²SCAN", "program": "dft", "known_error": "On oxides and halides in our tests, it missed measured formation enthalpies by 0.07 eV per atom and volumes by 1% on average. Its competing phases and elements may have used any of our builds. Put on one zero, their energies agreed within 0.13 meV per atom in nine of ten, but about one magnetic run in fifty ended in another state."}, "notes": ["A learned potential took the relaxation's first steps, and DFT finished it. No distortion of lower symmetry was looked for, except any that an order of spins or orbitals brings, so the crystal may be unstable against one.", "The hull is built from a list of measured and predicted phases of these elements, in the same method. Most of those were relaxed by a learned potential and then loosely by DFT, which in a few left the potential's cell as it was.", "In our tests the cohesive energies of 22 transition metals missed by 0.4 eV per atom on average, and a compound carries its elements' errors in proportion.", "The states at the Fermi level are averaged over about 0.1 eV.", "A real form can lie above another if it is made at high pressure or temperature. DFT can also misrank two forms, as r²SCAN puts rutile above anatase, and hcp Co above bcc.", "Without a U, r²SCAN can turn an insulating oxide or halide with moments into a metal.", "r²SCAN can give a metal moments that are too large, or that the real one lacks, and can choose the wrong order."], "caution": "Some of these results are doubtful; see the notes after them.", "structure": {"cell": {"a": 3.803}, "sites": [["Sr", "1a", 0, 0, 0], ["Co", "1b", 0.5, 0.5, 0.5], ["O", "3c", 0, 0.5, 0.5]], "relaxed_in": "r²SCAN", "before_relaxation": {"source": "a measured one from the Crystallography Open Database", "space_group": "Pm-3m", "cell": {"a": 3.829}, "sites": [["Sr", "1a", 0, 0, 0], ["Co", "1b", 0.5, 0.5, 0.5], ["O", "3c", 0, 0.5, 0.5]]}}, "values": {"formation_energy_eV_per_atom": -1.942, "energy_above_hull_meV_per_atom": 95, "cohesive_energy_eV_per_atom": 4.95, "band_gap_eV": 0.0, "states_at_fermi_level_per_eV_per_atom": 0.52, "unenhanced_sommerfeld_coefficient_mJ_per_K2_per_mol_of_atoms": 1.22, "density_g_per_cm3": 5.88, "volume_Å3_per_atom": 11.0, "magnetic_order": "ferromagnetic", "kind_of_order_is_decided_in_this_method": true, "net_moment_μB_per_formula_unit": 3.02, "dimensions_of_bonding": 3, "is_polar": false, "nearest_neighbours_Å": {"Co–O": 1.9, "Sr–O": 2.69}, "neighbours": {"Sr": "12 O at 2.69 Å [SrO₁₂ cuboctahedron]", "Co": "6 O at 1.90 Å [CoO₆ octahedron]", "O": "2 Co at 1.90 Å (180° apart) and 4 Sr at 2.69 Å"}, "shortest_distances_of_other_pairs_Å": {"Sr–Co": 3.29, "Sr–Sr": 3.8, "Co–Co": 3.8}, "lowest_mixture_of_other_formulas": [{"formula": "Sr18Co14O45", "space_group": "P1", "share_of_atoms": 0.77, "formation_energy_eV_per_atom": -2.158, "structure_is_from": "the Materials Project"}, {"formula": "SrCo3O6", "space_group": "C2/m", "share_of_atoms": 0.2, "formation_energy_eV_per_atom": -1.737, "structure_is_by_analogy": true}, {"formula": "O2", "space_group": "C2/m", "share_of_atoms": 0.03, "formation_energy_eV_per_atom": -0.028, "structure_is_from": "the Materials Project"}], "energy_above_that_mixture_meV_per_atom": 67}, "measured": ["Measured at an unlisted temperature: a = 3.829 Å (Long et al., Journal of Physics Condensed Matter, 2011; COD 1551939). The relaxed volume is 2.0% smaller.", "The measured magnetic order is ferromagnetic, at 1.5 K, by neutron diffraction, on a powder (Zhu et al., arXiv:1510.07750, 2015).", "The measured net moment is 2.5 μB per formula unit, on a bulk sample (quoted by Callori et al., arXiv:1502.05192, 2015).", "The measured Curie temperature is about 305 K, on a single crystal (quoted by Jeen et al., arXiv:1308.5602, 2013).", "The measured Sommerfeld coefficient is 45.7 mJ/K² per mole of formula units, from the heat capacity, on a polycrystal (Balamurugan et al., Physical Review B, 2006).", "A real order can be non-collinear, or repeat over a longer distance than any of the few arrangements that are calculated.", "A measured moment includes the orbital part, which a calculation without spin–orbit coupling leaves out.", "Measured: Sommerfeld coefficient 9.14 mJ/(K² mol of atoms) (from the heat capacity, on a polycrystal).", "Measured: density 5.605 g/cm³ (perovskite, from unit-cell volume).", "Measured: net moment 0.5 μB/atom (on a bulk sample).", "Measured: saturation moment per atom 0.5 μB (cubic perovskite).", "Measured: volume 11.23 Å³/atom (diffraction)."], "notes_on_the_results": {"notes": ["Through its 12 O, Sr shares faces with 6 Sr and 8 Co, and corners with 12 Sr. Through its 6 O, Co shares faces with 8 Sr, and corners with 6 Co (Co–O–Co 180°).", "The formation energy is relative to fcc Sr (ferromagnetic in r²SCAN, unlike the real metal; the moments lower that metal by about 8 meV per Sr atom), ferromagnetic fcc Co (lower in r²SCAN than its usual form) and O₂ molecules.", "The crystal lies 95 meV per atom above another structure of this formula, one built by analogy with a form of BaSr₃Co₄O₁₂, in space group Pnma. That structure has a formation energy of −2.037 eV per atom and 11.9 Å³ per atom, and is listed with 20 atoms in its primitive cell. On its own mesh of k-points, that structure's gap is zero in r²SCAN (a full calculation may find another magnetic order, and a gap that differs by about 1 eV).", "The relaxed crystal is itself among the listed phases, one from the Materials Project, and the Materials Project or the COD lists a sample in its space group.", "The Co ions lie on a symmetry axis and, by a rough count from the net moment, may have their d level partly filled. Uniform strains that split it led to no clearly lower state, but no run started from a Jahn–Teller distortion that alternates from ion to ion. So r²SCAN could have missed a gap that needs such a distortion, or an order of the orbitals or charges."]}, "run_times": {"relaxation_and_ground_state": ["r²SCAN single point, 18 runs: from 3 s (5 atoms, 500 k-points, light settings) to 45 s (20 atoms, 512 k-points, spin-polarised) on 4 vCPUs, summing to 3.5 min.", "r²SCAN relaxation, 4 runs (spin-polarised): from 10 s (5 atoms, 686 k-points, 6 steps) to 87 s (20 atoms, 196 k-points, 6 steps) on 4 vCPUs (Intel Xeon), summing to 2.7 min.", "r²SCAN single point, 3 runs (10 atoms, spin-polarised, light settings): from 5 s (216 k-points) to 17 s (250 k-points) on 4 vCPUs, summing to 29 s.", "r²SCAN single point with band energies (5 atoms, 2,048 k-points, bands at 140 k-points, spin-polarised): 13 s on 4 vCPUs (Intel Xeon Platinum 8375C).", "Together these used 28 vCPU-minutes."]}}